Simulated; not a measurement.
{"material": "amorphous ScTaO₄ on monolayer MoS₂", "family": "amorphous insulators on monolayer channels", "design": {"channel": "MoS2", "host": "Ta", "guest": "Sc", "share": 0.5, "nitrogen": 0}, "what": "one cell of amorphous ScTaO₄", "formula": "Sc17Ta17O68", "method": "Quenched from the melt with the learned potential PET-MAD, which also gave the vibrations, and relaxed with its cell in r²SCAN (our DFT code). The gap with vibrations is from one snapshot, so its difference from the gap at rest is noisy. A gap is at Γ. It passes over one filled level for every 20 anions, and up to as many empty ones that are spread over fewer than ten atoms. The optical permittivity is from r²SCAN in VASP.", "check_against_measurements": {"summary": "This method failed its check, against 20 barriers for holes by photoemission on MoS₂ and WS₂ of one or more layers. A change of insulator was 1.31 eV off (root mean square), where 0.5 was allowed and predicting no change gives 1.28. The values were 1.0 eV off, and the worst, one each of TiO₂ and ZnO, 2.5 eV. Three changes of channel on silica were 0.95 eV off, against 0.57. Six conduction edges by internal photoemission were from 0.4 eV too low to 1.4 eV too high. These figures are from before hydrogen was tethered to the anions in the melt. The channel's gap, which the barrier for electrons subtracts, is unchecked, as are the density, the permittivity and the bonds.", "properties": {}}, "caveats": ["By our own rule, a cell is partly crystallised if its cations' strongest Bragg peak is over half a perfect crystal's. Glassy ones have 0.15 to 0.4 of it, and some lie between.", "The hybrid's gaps of these glasses can miss those of real films by about 2 eV either way. Silica's is 9.9 eV against a measured 8.9 (Afanas'ev and Stesmans, 2000)."], "quench_ps": 15.0, "partly_crystallised": false, "density_g_cm3": 5.784, "optical_permittivity_zz": 4.017, "gap_ev": {"r2scan": 3.942, "hse06": 5.018, "dielectric_dependent_pbe0": 5.778, "dielectric_dependent_pbe0_with_vibrations": 5.539}, "cations": {"Sc": {"anions_around": 5.824, "median_bond_angstrom": 2.109}, "Ta": {"anions_around": 5.882, "median_bond_angstrom": 1.977}}, "largest_force_left_ev_angstrom": 0.028, "structure_from_learned_potential": {"lattice_angstrom": [[11.237, 0.0, 0.0], [0.0, 11.237, 0.0], [0.0, 0.0, 11.237]], "sites_fractional": [["O", 0.0518, 0.3408, 0.6569], ["O", 0.1501, 0.8208, 0.9005], ["O", 0.1046, 0.3876, 0.287], ["O", 0.5081, 0.8676, 0.3826], ["Ta", 0.134, 0.1677, 0.9467], ["Ta", 0.7427, 0.7434, 0.1851], ["O", 0.7865, 0.3096, 0.6738], ["Ta", 0.6614, 0.0474, 0.0218], ["O", 0.5604, 0.7081, 0.8153], ["O", 0.0399, 0.7137, 0.5088], ["Sc", 0.2487, 0.886, 0.0377], ["O", 0.253, 0.2828, 0.8834], ["Ta", 0.9466, 0.0627, 0.431], ["O", 0.8644, 0.1003, 0.5805], ["O", 0.1734, 0.8758, 0.3917], ["Sc", 0.387, 0.3041, 0.6553], ["Sc", 0.0498, 0.7941, 0.2928], ["Ta", 0.2335, 0.0849, 0.6132], ["O", 0.6482, 0.4854, 0.7084], ["Sc", 0.5649, 0.6979, 0.3984], ["O", 0.6768, 0.6728, 0.0224], ["Ta", 0.6655, 0.503, 0.0788], ["O", 0.334, 0.9972, 0.5057], ["Sc", 0.5168, 0.4141, 0.3745], ["O", 0.0899, 0.0608, 0.5121], ["O", 0.5078, 0.6609, 0.5756], ["O", 0.442, 0.4166, 0.5303], ["O", 0.7335, 0.7493, 0.3539], ["O", 0.7045, 0.4118, 0.9457], ["O", 0.4134, 0.2408, 0.0569], ["O", 0.9812, 0.2362, 0.4087], ["O", 0.8955, 0.8116, 0.1725], ["O", 0.1278, 0.6361, 0.2723], ["Sc", 0.076, 0.3675, 0.4829], ["O", 0.6611, 0.8863, 0.1101], ["O", 0.1215, 0.218, 0.0997], ["O", 0.4962, 0.5247, 0.0481], ["O", 0.4974, 0.9875, 0.9702], ["O", 0.4037, 0.5647, 0.3249], ["O", 0.6305, 0.1763, 0.8982], ["Ta", 0.4227, 0.1973, 0.2211], ["Ta", 0.7048, 0.2347, 0.2787], ["Sc", 0.6991, 0.1705, 0.5525], ["Sc", 0.3619, 0.4094, 0.9862], ["O", 0.7985, 0.6126, 0.6089], ["O", 0.8769, 0.0631, 0.8035], ["O", 0.0238, 0.2905, 0.8755], ["Ta", 0.3516, 0.9041, 0.3622], ["O", 0.7865, 0.5743, 0.1778], ["Sc", 0.418, 0.1342, 0.899], ["Ta", 0.6331, 0.6592, 0.6803], ["O", 0.9148, 0.4538, 0.4849], ["O", 0.6989, 0.9175, 0.8819], ["O", 0.3895, 0.7477, 0.0078], ["O", 0.5686, 0.255, 0.6594], ["O", 0.834, 0.2861, 0.1945], ["O", 0.6186, 0.3923, 0.2087], ["O", 0.6037, 0.1411, 0.1601], ["Ta", 0.1365, 0.4096, 0.7935], ["Sc", 0.003, 0.2504, 0.231], ["O", 0.2076, 0.4994, 0.4616], ["O", 0.9238, 0.8938, 0.4163], ["O", 0.3253, 0.742, 0.4657], ["Sc", 0.9624, 0.972, 0.1121], ["O", 0.3516, 0.0492, 0.2558], ["O", 0.4733, 0.3556, 0.8394], ["O", 0.3599, 0.1266, 0.7249], ["O", 0.2888, 0.5289, 0.1292], ["Sc", 0.1901, 0.6629, 0.8354], ["Ta", 0.1826, 0.7869, 0.5477], ["O", 0.1113, 0.1091, 0.7506], ["O", 0.9176, 0.8628, 0.6925], ["O", 0.6507, 0.0378, 0.6557], ["O", 0.0573, 0.5536, 0.7918], ["O", 0.2427, 0.5103, 0.907], ["O", 0.2451, 0.6785, 0.6683], ["Ta", 0.7667, 0.4528, 0.5467], ["O", 0.1748, 0.9082, 0.6645], ["O", 0.7619, 0.1083, 0.374], ["Sc", 0.0469, 0.9419, 0.7958], ["O", 0.2705, 0.4379, 0.6888], ["Ta", 0.2209, 0.504, 0.292], ["O", 0.5625, 0.6811, 0.2142], ["O", 0.2463, 0.2367, 0.5487], ["O", 0.6495, 0.5319, 0.4435], ["O", 0.1174, 0.8824, 0.1509], ["O", 0.3349, 0.7953, 0.2181], ["Ta", 0.7674, 0.9555, 0.7344], ["Sc", 0.3435, 0.5634, 0.5603], ["Ta", 0.4064, 0.6536, 0.1519], ["Sc", 0.9443, 0.2087, 0.7203], ["O", 0.9824, 0.0693, 0.2578], ["Sc", 0.5648, 0.8065, 0.9611], ["O", 0.0388, 0.0257, 0.9602], ["O", 0.7066, 0.8101, 0.6366], ["O", 0.3457, 0.3325, 0.2742], ["O", 0.7067, 0.3213, 0.4364], ["O", 0.5302, 0.2228, 0.3522], ["Sc", 0.8694, 0.7693, 0.5405], ["O", 0.818, 0.0662, 0.0566], ["Ta", 0.6331, 0.3271, 0.7987], ["O", 0.2687, 0.0543, 0.9627]]}, "structure_after_r2scan": {"lattice_angstrom": [[11.405, -0.089, -0.302], [-0.089, 11.067, 0.131], [-0.302, 0.131, 11.221]], "sites_fractional": [["O", 0.0434, 0.3148, 0.6691], ["O", 0.1539, 0.8034, 0.8918], ["O", 0.1242, 0.3727, 0.2005], ["O", 0.4979, 0.8829, 0.3957], ["Ta", 0.1251, 0.1406, 0.9463], ["Ta", 0.7504, 0.7532, 0.1898], ["O", 0.7865, 0.3507, 0.7148], ["Ta", 0.6779, 0.0608, 0.0255], ["O", 0.6268, 0.7681, 0.7877], ["O", 0.0298, 0.7314, 0.4661], ["Sc", 0.2507, 0.8665, 0.0309], ["O", 0.242, 0.2794, 0.9088], ["Ta", 0.9286, 0.0896, 0.4459], ["O", 0.8444, 0.1842, 0.5663], ["O", 0.1627, 0.8844, 0.3651], ["Sc", 0.3877, 0.297, 0.6522], ["Sc", 0.0599, 0.7681, 0.2679], ["Ta", 0.2216, 0.0688, 0.6262], ["O", 0.602, 0.5023, 0.7549], ["Sc", 0.5935, 0.7343, 0.4226], ["O", 0.6777, 0.6844, 0.0285], ["Ta", 0.6722, 0.511, 0.0849], ["O", 0.2992, 0.9578, 0.5236], ["Sc", 0.5293, 0.4281, 0.3915], ["O", 0.0703, 0.0818, 0.5405], ["O", 0.4917, 0.6686, 0.578], ["O", 0.4359, 0.4201, 0.5305], ["O", 0.7586, 0.758, 0.3599], ["O", 0.7048, 0.418, 0.9589], ["O", 0.4155, 0.2444, 0.0664], ["O", 0.0054, 0.259, 0.3974], ["O", 0.9017, 0.8203, 0.1781], ["O", 0.1383, 0.62, 0.2405], ["Sc", 0.1113, 0.3447, 0.5122], ["O", 0.6684, 0.8958, 0.1148], ["O", 0.0906, 0.1483, 0.1067], ["O", 0.5062, 0.5333, 0.0492], ["O", 0.5102, 0.0031, 0.968], ["O", 0.4059, 0.5649, 0.3209], ["O", 0.6622, 0.1894, 0.9022], ["Ta", 0.4339, 0.1999, 0.2305], ["Ta", 0.7091, 0.2576, 0.2743], ["Sc", 0.6672, 0.1642, 0.5293], ["Sc", 0.3717, 0.413, 0.9798], ["O", 0.7981, 0.5982, 0.6448], ["O", 0.8724, 0.0336, 0.7572], ["O", 0.0214, 0.2732, 0.8849], ["Ta", 0.3416, 0.8985, 0.3531], ["O", 0.7949, 0.5829, 0.186], ["Sc", 0.4071, 0.1376, 0.9104], ["Ta", 0.6315, 0.6467, 0.6697], ["O", 0.9332, 0.4647, 0.5035], ["O", 0.7119, 0.9444, 0.8942], ["O", 0.4131, 0.7565, 0.0111], ["O", 0.5775, 0.2603, 0.6568], ["O", 0.8355, 0.3091, 0.1951], ["O", 0.6148, 0.4048, 0.2183], ["O", 0.6108, 0.1573, 0.1616], ["Ta", 0.1377, 0.3903, 0.7991], ["Sc", 0.0013, 0.2474, 0.2235], ["O", 0.208, 0.4748, 0.4315], ["O", 0.885, 0.9349, 0.494], ["O", 0.3078, 0.7384, 0.4436], ["Sc", 0.9809, 0.9869, 0.1219], ["O", 0.3515, 0.0567, 0.2666], ["O", 0.4656, 0.3254, 0.8416], ["O", 0.3534, 0.1199, 0.7331], ["O", 0.3068, 0.5306, 0.1132], ["Sc", 0.1819, 0.6542, 0.8077], ["Ta", 0.1735, 0.7991, 0.5264], ["O", 0.1203, 0.0893, 0.7682], ["O", 0.8884, 0.8151, 0.7142], ["O", 0.658, 0.0208, 0.6358], ["O", 0.054, 0.5319, 0.7989], ["O", 0.2665, 0.5111, 0.8743], ["O", 0.2241, 0.666, 0.6347], ["Ta", 0.7927, 0.4478, 0.5598], ["O", 0.1434, 0.8906, 0.6619], ["O", 0.7571, 0.1225, 0.3701], ["Sc", 0.0245, 0.921, 0.7896], ["O", 0.246, 0.4077, 0.6711], ["Ta", 0.2277, 0.4828, 0.2626], ["O", 0.5763, 0.6889, 0.2339], ["O", 0.2547, 0.2159, 0.5424], ["O", 0.6515, 0.5519, 0.4867], ["O", 0.1205, 0.8729, 0.1359], ["O", 0.3416, 0.7986, 0.2116], ["Ta", 0.7471, 0.9152, 0.73], ["Sc", 0.3365, 0.5715, 0.5298], ["Ta", 0.4252, 0.6542, 0.1569], ["Sc", 0.9156, 0.2101, 0.7338], ["O", 0.9672, 0.0645, 0.2839], ["Sc", 0.5762, 0.8232, 0.9546], ["O", 0.0191, 0.0029, 0.947], ["O", 0.6941, 0.7946, 0.5776], ["O", 0.3572, 0.3331, 0.2788], ["O", 0.7098, 0.345, 0.4356], ["O", 0.5426, 0.2214, 0.3687], ["Sc", 0.8646, 0.7614, 0.5329], ["O", 0.8306, 0.0831, 0.0733], ["Ta", 0.6332, 0.333, 0.8049], ["O", 0.2678, 0.0426, 0.9731]]}, "run_times": ["r²SCAN and HSE06 on the channel in our DFT code, 2 runs (3 to 12 atoms): 8 to 30 s each on 16 vCPUs (AMD EPYC, Intel Xeon).", "melt, quench and vibrations of the glass with PET-MAD, 6 runs (102 atoms): 1,487 to 1,581 s each on 4 vCPUs (AMD EPYC).", "r²SCAN relaxation of the glass in our DFT code, 6 runs (102 atoms): 207 to 460 s each on 16 vCPUs (AMD EPYC).", "levels of the glass in our DFT code, once with HSE06 and twice with dielectric-dependent PBE0, 6 runs (102 atoms): 228 to 411 s each on 16 vCPUs (AMD EPYC).", "melt and quench of the film with PET-MAD, 16 runs (126 atoms): 1,460 to 3,200 s each on 4 vCPUs (AMD EPYC).", "relaxation of the sheet on the film with PET-MAD and D3, 16 runs (162 atoms): 313 to 910 s each on 4 vCPUs (AMD EPYC).", "r²SCAN+rVV10 relaxation of the stack in our DFT code, 15 runs (162 atoms): 59 to 222 s each on 16 vCPUs (AMD EPYC, Intel Xeon).", "r²SCAN+rVV10 relaxation of the stack in our DFT code, with no result as it stopped with an error, 2 runs: 212 to 232 s each on 16 vCPUs (Intel Xeon)."]}